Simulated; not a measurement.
{"formula": "LaCo3", "space_group": "Pmmn", "property": "altermagnetism and spin splitting", "method": {"name": "r²SCAN", "program": "dft", "known_error": "Its classing of a given order agreed with a second analysis for all 137 antiferromagnets in our tests, so it is as sure as the calculated order and structure."}, "notes": ["The remaining notes are on the crystal's structure and ground state.", "r²SCAN puts the magnetic metals Cr, Fe and Co too low in energy beside many of their compounds, so one that has been made can seem unstable, most of all where that element is among its competing phases.", "r²SCAN can give a metal moments that are too large, or that the real one lacks, and can choose the wrong order."], "values": {"is_altermagnet": false, "largest_spin_moment_within_a_sphere_μB": 1.85, "best_other_order_less_best_altermagnet_meV_per_magnetic_atom": -258}, "structure": {"origin_choice": 2, "cell": {"a": 4.068, "b": 6.403, "c": 5.54}, "sites": [["La", "2a", 0.25, 0.25, 0.1202], ["Co", "2b", 0.25, 0.75, 0.3666], ["Co", "4e", 0.25, 0.0644, 0.5913]], "relaxed_in": "r²SCAN", "starting_structure": "a calculated one from the Alexandria database"}, "ground_state": {"method": "r²SCAN", "program": "dft", "energy_above_hull_meV_per_atom": 11, "magnetic_order": "antiferromagnetic"}, "notes_on_the_results": {"notes": ["In the calculated order, spins are parallel out to 4.71 Å, and opposed in all of the Co1–Co2 pairs at 4.74 Å and in all of the Co2–Co2 pairs at 5.03 Å. An element's sites are numbered as they come in the structure. The real crystal's pattern can be another.", "It isn't an altermagnet, since a translation takes one spin's atoms to the other's, which makes the two spins' bands the same at every k-point. Of the orders that were searched, the best altermagnet lies 258 meV per Co higher. That compares the best order of each sort on the structure and k-points of the search's rougher runs, and so leaves out what each gains by relaxing.", "The remaining notes are on the crystal's structure and ground state.", "The crystal lies 11 meV per atom above another structure of this formula, one from Alexandria in space group R-3m."]}}